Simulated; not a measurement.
{"formula": "PdZnAl4", "space_group": "I4_1/amd", "property": "electric field gradients and quadrupole couplings", "method": {"name": "r²SCAN", "program": "our DFT code", "known_error": "In our tests on 74 crystals, 83 quadrupole couplings of various elements lay typically 10% from the measured ones, and within 25% four times in five, though small ones can be far off."}, "notes": ["The gradients are for atoms at rest. Vzz is the tensor's principal value of largest size. A coupling is the size of eQVzz/h, for the isotope's tabulated quadrupole moment Q (Stone, IAEA, INDC(NDS)-0833, 2021).", "The gradient at Pd is what is left of large parts that cancel. In our repeats of gradients over 0.3 × 10²¹ V/m² that passed our other checks, our DFT code's and VASP's sizes differed by over a quarter at 3 of 36 sites of Pd and 12 of 55 of Pt."], "caution": "Some of these results are doubtful; see the notes after them.", "structure": {"origin_choice": 2, "cell": {"a": 5.896, "c": 11.838}, "sites": [["Pd", "4a", 0, 0.75, 0.125], ["Zn", "4b", 0, 0.25, 0.375], ["Al", "16f", 0.2457, 0, 0]], "relaxed_in": "r²SCAN", "starting_structure": "a guess, made by putting other elements into another crystal's structure, and relaxing or resizing it with learned potentials"}, "values": {"sites": {"Pd": {"Vzz_1e21_V_per_m2": -0.59, "asymmetry": 0.0, "isotope": "105Pd", "quadrupole_coupling_size_MHz": 9.36, "highest_NQR_line_MHz": 2.81}, "Zn": {"Vzz_1e21_V_per_m2": 0.27, "asymmetry": 0.0, "isotope": "67Zn", "quadrupole_coupling_size_MHz": 0.807, "highest_NQR_line_MHz": 0.242}, "Al": {"Vzz_1e21_V_per_m2": -1.05, "asymmetry": 0.94, "Vzz_axis": "at 35° to its shortest bond (to Pd)", "isotope": "27Al", "quadrupole_coupling_size_MHz": 3.73, "highest_NQR_line_MHz": 0.995}}}, "ground_state": {"method": "r²SCAN", "program": "our DFT code", "energy_above_hull_meV_per_atom": 0, "magnetic_order": "none"}, "notes_on_the_results": {"notes": ["By Löwdin's projections, Al's p orbital along the axis of Vzz holds 0.75 electrons, and the two across it 0.76 each on average. These counts move charge from anions to cations, so they compare only between sites with like neighbours, and to about 0.03 electron. In our tests an imbalance of under 0.2 electron followed the gradient poorly.", "At Pd and Zn, a coarser mesh of k-points may change the gradient by up to a quarter, or by 0.04 × 10²¹ V/m² where it is small.", "Where the asymmetry is near 1, Vzz's sign and axis say little."]}, "run_times": {"this_property": ["Our DFT code, r²SCAN single point with electric field gradients (12 atoms, 972 k-points): 7 s on 16 vCPUs (AMD EPYC).", "Our DFT code, r²SCAN single point with electric field gradients (12 atoms, 432 k-points): 12 s on 4 vCPUs (AMD EPYC).", "Our DFT code, r²SCAN single point (12 atoms, 432 k-points): 16 s on 4 vCPUs (AMD EPYC).", "Together these used 3.7 vCPU-minutes."]}}